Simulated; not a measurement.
{"formula": "Sc2S3", "space_group": "R-3", "property": "spin–orbit splittings at the band edges", "method": {"name": "r²SCAN with spin–orbit coupling", "program": "dft", "known_error": "In our tests on 11 semiconductors with no atom heavier than tellurium, r²SCAN's split-off energies were typically 5% under the measured ones (in Carrier and Wei, arXiv:cond-mat/0403409), while its gaps are usually too narrow, and its spin splittings have had only one test against measurement (Sakano et al., arXiv:1205.3005)."}, "notes": ["The bands, and so the gap, were made self-consistent with spin–orbit coupling, with no atom moved.", "The crystal has an inversion, which with time reversal keeps every level twofold, so no band's spins are split.", "Coordinates of k are in the reciprocal axes of the conventional cell.", "The remaining notes are on the crystal's structure and ground state.", "The gap in r²SCAN is typically 20 to 30% too narrow, by our tests."], "caution": "The crystal's structure or ground state is in some doubt; see the notes after the results.", "structure": {"cell": {"a": 6.425, "c": 18.255}, "sites": [["Sc", "3a", 0, 0, 0], ["Sc", "3b", 0, 0, 0.5], ["Sc", "6c", 0, 0, 0.1816], ["S", "18f", 0.0121, 0.3202, 0.0884]], "relaxed_in": "r²SCAN", "starting_structure": "a calculated one from the Alexandria database"}, "values": {"r²SCAN_gap_without_the_coupling_eV": 1.79, "r²SCAN_gap_with_the_coupling_eV": 1.75, "valence_top_at": "Γ", "conduction_bottom_at": "zone-boundary point k = (0, 0.5, 1)", "valence_split_off_energy_eV": 0.095, "valence_spin_splitting_meV": 0, "valence_spin_splitting_coefficient_α_eV_Å": 0, "conduction_spin_splitting_meV": 0, "conduction_spin_splitting_coefficient_α_eV_Å": 0}, "measured": ["Measured on Sc2S3 (Fddd): band gap 2.53 eV (powder, diffuse reflection spectroscopy).", "Measured on Sc2S3 (Fddd): band gap 2.8 eV."], "ground_state": {"method": "r²SCAN", "program": "dft", "energy_above_hull_meV_per_atom": 22, "magnetic_order": "none"}, "notes_on_the_results": {"notes": ["Without the coupling, the valence edge at Γ has three levels within 126 meV. With it, the second pair of levels there lies 46 meV lower than the first, and the third 175 meV lower. That fits one threefold level which the crystal field has split, with a split-off energy of 95 meV, though the levels' orbitals weren't examined.", "Without the coupling, the conduction edge isn't a threefold level that lies clear of the other bands, so it gets no split-off energy.", "The remaining notes are on the crystal's structure and ground state.", "The crystal lies 22 meV per atom above another structure of this formula, one from the Materials Project in space group Fddd."]}, "run_times": {"this_property": ["r²SCAN+SOC single point with band energies (10 atoms, 50 k-points, with a search for the band edges over many further k-points): 9 s on 16 vCPUs (AMD EPYC)."]}}